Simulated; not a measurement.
{"formula": "Co2SiO4", "space_group": "Pnma", "property": "barrier to an ion's migration", "of": {"ion": "Co", "charge": 2, "mechanism": "vacancy", "path": "the easiest"}, "method": {"name": "HSE06 in a supercell, on paths from nudged elastic bands in the learned potential PET-OMat", "program": "The DFT code, with UPET 0.3.1 and ASE 3.30 for the paths", "known_error": "In our tests on 21 barriers of charged defects in insulators, nearly all of them vacancies, HSE06 missed the measured one by 0.16 eV on average and was too low in 17, where r²SCAN missed by 0.13 eV; none of those tests was on a magnet."}, "notes": ["The barrier is the least energy, above the lowest form of one isolated vacancy, at which the hops that were found join into an endless path. The energy to make the vacancy, its binding to other defects, and zero-point motion are left out.", "The potential's own figures and the size corrections come from structures that the learned potential PET-OMat relaxed and DFT didn't. The potential was trained on PBE, and has no notion of charge.", "Each energy has its own size correction, for the strain between the defect and its periodic copies, which the potential finds in a cell of 224 atoms. By a sum over point charges, the charge's interaction with its copies makes the barrier too high by about 1.1 eV divided by the static permittivity, which wasn't calculated.", "HSE06 samples the supercell's whole zone with one special k-point.", "An element's sites are numbered in the order in which the structure lists them.", "The search follows a limited number of forms and hops, and can miss a lower path.", "Fixed settings of the search for hops, unless a run says otherwise: BFGS relaxes the defect's forms to 0.015 eV/Å or for 150 steps, whichever comes first. Each hop is first relaxed halfway along, in up to 5 of the roomiest ways past the atoms in between. Only hops that may bear on a barrier, and a few more, get a band, by one of those ways. Another way gets one only if its middle lies below that band's top, so a lower way can be missed. A band starts with 5 to 9 images between its ends, and has springs of 1 eV/Å² and the improved tangent. FIRE moves it to 0.3 eV/Å or for 25 steps, and then, with its top image climbing and looser limits for the others, to 0.04 eV/Å or for 80 steps. A band that passes a resting place is split there. A top image that hasn't settled is then moved on its own, by BFGS. A hop is given up if its ends relax to other places, if over 0.12 eV/Å is left on its top image, or if an atom jumps over 2.2 Å between images. In a larger cell BFGS relaxes each form and saddle to 0.01 eV/Å or for 110 steps, with a saddle kept from moving along its unstable mode, or along its band if none is found. It counts as lost there if its fastest atom's distance to one of its 4 nearest neighbours changes by over 0.3 Å. Any band still running 120 minutes into the search is stopped, and so is any relaxation at 180 minutes.", "Fixed settings of the denser bands in PET-OMat: up to 12 hops that still have no saddle, and may decide the easiest path or the barrier that was asked for, get such bands from two starts, and keep the lower. Those have 7 to 35 images between their ends, whatever number the run has set, and springs of 5 eV/Å². FIRE moves them whole for up to 250 steps, and only then do their top images climb, by BFGS. They are given up 220 minutes into the search, and in this potential the search's other two limits on time are 180 minutes longer than usual.", "Fixed settings of DFT's correction of a hop: it takes up to 10 quasi-Newton steps, which start from the potential's force constants and move no atom over 0.2 Å. They end once the next is predicted to change the energy by under 0.02 eV, or 0.06 after the last that is allowed, and that change is added. A saddle whose first forces reach 0.15 eV/Å (rms) is also tested by a step off it, if any step is left. HSE06 takes its own such steps after the semilocal functional's, from that one's geometry and force constants wherever it has settled the cell.", "The remaining notes are on the crystal's structure and ground state.", "In our tests on oxides, the gap in r²SCAN with a U missed measured ones by 0.5 eV on average, and was about as often too wide as too narrow.", "r²SCAN+U can choose the wrong magnetic order, or give one to a crystal that really has none."], "caution": "Some of these results are doubtful; see the notes after them.", "structure": {"cell": {"a": 10.265, "b": 6.027, "c": 4.799}, "sites": [["Co", "4a", 0, 0, 0], ["Co", "4c", 0.2207, 0.25, 0.4899], ["Si", "4c", 0.4039, 0.25, 0.9274], ["O", "4c", 0.0507, 0.25, 0.716], ["O", "4c", 0.408, 0.25, 0.2652], ["O", "8d", 0.165, 0.5343, 0.2806]], "relaxed_in": "r²SCAN+U (U = 2.3 eV on Co)", "starting_structure": "a measured one from the Crystallography Open Database"}, "values": {"barrier_eV": 0.71, "path_crosses_the_crystal": "along b", "hops_calculated_in_DFT": [{"between": "Co1 and Co1", "length_Å": 3.01, "direction": "along b", "saddle_above_the_lowest_form_eV": 0.71}], "neighbours_of_the_moving_ion": {"at_the_limiting_saddle": "3 O at 1.88 to 1.94 Å", "nearest_other_atom_there": "O at 2.80 Å", "nearest_O_there_had_they_not_moved": "1.71 to 1.98 Å", "nearest_O_when_it_is_on_its_lattice_site": "6 at 2.10 to 2.17 Å"}, "size_correction_in_the_barrier_eV": -0.07, "by_the_learned_potential_alone": {"barrier_eV": 0.59, "energies_along_the_limiting_hop_without_size_correction_eV": [0.01, 0.17, 0.5, 0.67, 0.37, 0.66, 0.49, 0.15, 0.0], "limiting_hop_bows_by_Å": 0.8}}, "ground_state": {"method": "r²SCAN+U", "program": "dft", "energy_above_hull_meV_per_atom": 0, "magnetic_order": "antiferromagnetic"}, "notes_on_the_results": {"notes": ["The supercell has 56 atoms and repeats every 7.7 Å, with the crystal's lattice held. The vacancy is made by removing Co²⁺, against a uniform background charge, so no polaron goes with it. The lattice is r²SCAN+U's, and HSE06's own could give another barrier. The potential has no notion of charge, so its own energies may be those of another charge.", "As the potential relaxes it, without DFT, the vacancy is lowest at Co1. It is 0.91 eV higher at Co2.", "In the potential, and before any correction for the cell's size, the limiting hop has a resting place on the way, 0.30 eV below the saddle.", "For comparison, r²SCAN+U by the DFT code puts the limiting saddle 0.72 eV above the same form of the vacancy, with the same correction for the cell's size, where HSE06 has 0.71.", "The supercell's net moment is 3.0 μB with the vacancy at rest, and 3.0 at the saddle, where the moving Co has 2.5. Each was started from one pattern of spins, and other states of the spins or orbitals, which weren't searched, could shift the barrier. Hops that differ only in the spins of their two sites count as one, so another of them may be lower.", "On the vacancy as r²SCAN+U had relaxed it, HSE06 found forces of 0.14 eV/Å (rms), and took 1 step, which moved atoms by up to 0.03 Å. On the saddle as r²SCAN+U had relaxed it, HSE06 found forces of 0.13 eV/Å (rms), and took 1 step, which moved atoms by up to 0.05 Å.", "Of 7 candidate hops, the potential has a finished band for 4. With no correction for the cell's size, it has the limiting hop's top at 0.67 eV. The lowest hops that this calculation left to the potential are one from Co1 to Co2, of 3.24 Å along ⟨110⟩, with its top at 1.38 eV; one from Co1 to Co2, of 3.66 Å, at 1.56 eV; one from Co1 to Co2, of 3.60 Å, at 1.72 eV. Those with no finished band include one from Co2 to Co2, of 3.90 Å, whose roughly relaxed middle lies at 2.83 eV.", "HSE06's barrier was sought only for the easiest path. In the semilocal functional, the easiest path takes 0.72 eV, and joining hops into one network in all three directions takes 1.27 eV, by a calculation that rests partly on structures which only the potential relaxed.", "For such a defect a potential can be much farther from DFT than for a simple ion in a salt. To the potential this lattice is squeezed, with a mean pressure of 3.1 GPa, which can shift its own values. PET-OMat learned the oxides and fluorides of Co with a Hubbard U. PET-OMat takes no spins as input, and learned mostly from parallel ones.", "In the supercell the potential has 0.67 eV for the saddle that limits its own easiest path, and on the same structures, with no atom moved, a second potential, MACE-MPA-0, has 0.55 eV."]}, "run_times": {"this_property": ["HSE06 single point, 6 runs (spin-polarised): from 44 s (28 atoms, 8 k-points) to 2.7 min (55 atoms, 1 k-point, charged cell) on 16 vCPUs (AMD EPYC), summing to 9.5 min.", "r²SCAN+U single point, 8 runs (spin-polarised): from 14 s (28 atoms, 8 k-points) to 64 s (55 atoms, 1 k-point, charged cell) on 4 vCPUs (AMD EPYC), summing to 6.3 min.", "The learned potential PET-OMat, relaxations and nudged elastic bands for a vacancy's hops, then single points of the smaller cell in MACE-MPA-0 (55 atoms, at least 4 paths, minima and saddles relaxed again with 223 atoms): 4.4 min on 16 vCPUs (AMD EPYC).", "The learned potential PET-OMat, finite-difference Hessian to precondition DFT's steps, 2 runs (55 atoms): 33 to 38 s each on 4 vCPUs (AMD EPYC).", "Together these used 4.2 vCPU-hours."]}}